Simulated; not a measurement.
{"formula": "Ca3MnTa3N8", "space_group": "R-3m", "property": "magnetic ground state among collinear orders", "method": {"name": "r²SCAN", "program": "dft", "known_error": "On metals of V to Ni other than oxides and halides in our tests, it told rightly whether a magnet has a net moment or is an antiferromagnet in 82 of 96, made strong magnets' net moments 14% too large on average, and gave moments to 13 of 22 that have no magnetic order. Its competing phases and elements may have used any of our builds. Put on one zero, their energies agreed within 0.13 meV per atom in nine of ten, but about one magnetic run in fifty ended in another state."}, "notes": ["The moments are spins alone, and a site's is that within a sphere whose radius is about 0.4 of its atom's shortest bond.", "The values with spin–orbit coupling rest on a further run, with no atom moved and the spins started along c. All the others leave it out.", "Plain r²SCAN's moments in the antiferromagnetic metals that we tested were about right where the measured ones are large, but 1 to 2 μB too high where those are about 2 μB or less. Plain r²SCAN also gives moments, small or large, to many metals that have no magnetic order."], "caution": "Some of these results are doubtful; see the notes after them.", "structure": {"cell": {"a": 6.199, "c": 16.685}, "sites": [["Ca", "9d", 0.5, 0, 0.5], ["Mn", "3a", 0, 0, 0], ["Ta", "9e", 0.5, 0, 0], ["N", "6c", 0, 0, 0.2623], ["N", "18h", 0.1642, 0.8358, 0.0655]], "relaxed_in": "r²SCAN", "starting_structure": "a calculated one from the Alexandria database"}, "values": {"magnetic_order": "antiferromagnetic", "kind_of_order_is_decided_in_this_method": false, "net_moment_μB_per_formula_unit": 0.0, "site_moments_μB": {"Mn": [2.7, -2.7]}, "with_spin_orbit": {"sizes_of_spin_moments_μB": {"Mn": 2.71}}, "without_it_on_the_same_k_points": {"sizes_of_spin_moments_μB": {"Mn": 2.71}}, "list_of_orders": [{"order": "the ground state's order (spins opposed in none of the Mn–Mn pairs at 6.20 Å and all at 6.61 Å)", "energy_meV_per_magnetic_atom": -6.6}, {"order": "spins opposed in 2/3 of the Mn–Mn pairs at 6.20 Å and 1/3 at 6.61 Å", "energy_meV_per_magnetic_atom": -6.0}, {"order": "spins opposed in 2/3 of the Mn–Mn pairs at 6.20 Å and 2/3 at 6.61 Å", "energy_meV_per_magnetic_atom": -4.1}, {"order": "parallel spins", "energy_meV_per_magnetic_atom": 0}]}, "ground_state": {"method": "r²SCAN", "program": "dft", "energy_above_hull_meV_per_atom": 61}, "notes_on_the_results": {"notes": ["By their coarse meshes of k-points, the list's energies can be several meV off.", "The magnetic order is undecided, since the lowest states are too close to rank with confidence. One of them has a net moment of 2.9 μB per formula unit, and the values are for another. Spins are parallel out to 6.20 Å, and opposed in all of the Mn–Mn pairs at 6.61 Å and in all at 9.06 Å. The spins form alternating (001) layers, 5.6 Å apart. With its spins parallel, the net moment is 2.89 μB per formula unit, which counts the spin outside the spheres too.", "This is the lowest state found from seven collinear starts. The list's distances and energies, per Mn, are from rougher runs with fewer k-points, on the structure relaxed from parallel spins. With the full k-points, and relaxed only where that promised a gain, this state lies 3.4 meV per Mn below parallel spins. Relaxing this order promised next to no gain, so its structure is the one to which the parallel start relaxed. The list leaves out the state without moments, which lies at +1884.", "The ground state's Fermi level lies about 0.9 eV above a gap of about 0.5 eV, with 2 electrons between them for every 30 atoms.", "Without a U, r²SCAN may turn an insulating nitride with moments into a metal: in our tests HSE06 opened a gap of over 0.3 eV in 12 of 40 such metals."]}}